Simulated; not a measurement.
{"material": "amorphous Ge₄₃Si₂₀Se₃₇", "nominal_atomic_percent": {"Ge": 43.0, "Se": 37.0, "Si": 20.0}, "how_its_cells_were_made": "A learned potential (a NEP) cooled 6 melts of about 100 atoms (starting temperature 1200 K) at 0.7 K/ps, under 0.3 GPa, and another, PET-MAD, annealed them. VASP, in r²SCAN+rVV10 without spin, then relaxed each glass's atoms and volume at 0 K. The melts were cooled under a load, which was chosen to bring six trial glasses near their measured densities. So fast a quench leaves more disorder than a real glass has, and the composition may really crystallise or unmix.", "cells": 6, "density": {"method": "The volume that VASP's r²SCAN+rVV10 gave after the learned potential's quench.", "known_error": "It was about 4% under the measured density in 32 chalcogenide glasses and films.", "g_per_cm3": 4.28}, "thermal_conductivity": {"method": "Calculated by the harmonic theory of Allen and Feldman, in r²SCAN+rVV10 without spin, by our plane-wave PAW DFT code. That relaxed each cell's atoms again at its volume, to 0.003 eV/Å, and found its force constants by perturbation theory, at 300 eV and Γ. They were interpolated to 4×4×4 wavevectors, with the long-ranged forces of the Born charges. Those forces are left out in cells 1, 2, 4 and 5, and the levels there are smeared by 0.05 eV. A mode's diffusivity sums its couplings to the others by the heat flux, and we gave that sum's delta function a Gaussian's standard deviation of 0.53 to 0.55 meV, which is four spacings of the lower half of the modes. The modes have Bose–Einstein statistics, and the structure is frozen at every temperature. Anharmonicity, the long free paths of sound waves, any electrons' heat and a film's interfaces are left out.", "known_error": "It usually reads low, and it failed its check on changes. For about 35 chalcogenide glasses and films at room temperature, it gave a median of about 0.75 of the measured value, and 0.6 to 1.15 for eight in ten. Most bulk selenides read about 0.7, as did Ge₂Sb₂Te₅, the best-measured film, while one laboratory's films and two Te-rich glasses mostly read high. It followed the changes among bulk Ge–Ga–Se glasses, but among like tellurides it did worse than assuming none. Other temperatures are unchecked, and many such glasses soften or crystallise below 600 K.", "numerical_tests": "In tests on about ten chalcogenide cells, another k-point moved the value at 300 K by up to 4%, and the recommended 500 eV by about 1% at most. Leaving out the Born charges' forces lowered it by 2 to 6%. VASP's force constants, with our own sum, gave 7% more in one cell. Twice the atoms moved GeSe₂'s by −1 ± 3%.", "at_300_k_w_per_m_k": 0.227, "its_standard_error_over_the_cells": 0.003, "by_cell_at_300_k_w_per_m_k": {"1": 0.227, "2": 0.24, "3": 0.221, "4": 0.216, "5": 0.23, "6": 0.228}, "thermal_diffusivity_at_300_k_mm2_per_s": 0.154, "by_temperature_w_per_m_k": {"100 K": 0.193, "150 K": 0.212, "200 K": 0.22, "250 K": 0.224, "300 K": 0.227, "400 K": 0.23, "500 K": 0.231, "600 K": 0.231}, "notes_on_the_results": {"cautions": ["Cell 4: Its response to a field was very uneven, or off by over 10% by the program's estimate, so it was run again without the field."]}}, "minimum_thermal_conductivity": {"method": "Cahill and Pohl's formula, for comparison, with the speeds of sound from Voigt's averages of VASP's r²SCAN+rVV10 elastic constants. For those a learned potential proposed how the ions follow a strain.", "known_error": "It reads high. For about 35 chalcogenides, the value at 300 K was a median 1.3 times the measured one, and 1.1 to 2.1 for eight in ten. Such cells' Young's moduli average about 14% under the measured ones, so the speeds are probably a little low.", "longitudinal_and_transverse_speeds_km_per_s": [3.54, 2.04], "at_300_k_w_per_m_k": 0.47, "at_high_temperature_w_per_m_k": 0.49}, "thermodynamics": {"method": "Our harmonic sums over the same r²SCAN+rVV10 modes of our DFT code, at constant volume.", "known_error": "They weren't checked against measurements. They leave out anharmonicity, expansion, the glass transition and the configurational entropy.", "heat_capacity_j_per_g_k": {"100 K": 0.224, "150 K": 0.281, "200 K": 0.314, "250 K": 0.333, "300 K": 0.345, "400 K": 0.358, "500 K": 0.365, "600 K": 0.369}, "vibrational_entropy_at_300_k_j_per_k_and_mole_of_atoms": 34.4, "zero_point_energy_mev_per_atom": 35.3}, "vibrations": {"method": "Our sums over the same harmonic r²SCAN+rVV10 modes and Allen–Feldman diffusivities of our DFT code, with the cells pooled. A participation ratio is 1 where all atoms share a mode's energy equally.", "known_error": "They weren't checked against measurements. In four cells of various glasses, VASP's wavenumbers agreed within about 5 cm⁻¹ (root mean square). So small a cell describes the lowest band poorly, and overstates a localised mode's participation ratio.", "columns": ["per cent of the modes", "their mean diffusivity in mm²/s", "per cent of the conductivity at 300 K", "their mean participation ratio at Γ", "per cent of the infrared intensity at Γ, by the Born charges of cells 3 and 6"], "by_wavenumber_per_cm": {"0 to 50": [7.5, 0.457, 24.5, 0.3, 1.1], "50 to 100": [23.6, 0.25, 41.6, 0.43, 5.5], "100 to 150": [16.2, 0.156, 17.5, 0.41, 6.8], "150 to 200": [10.8, 0.111, 8.1, 0.29, 10.5], "200 to 250": [13.1, 0.058, 4.9, 0.22, 12.8], "250 to 300": [10.5, 0.033, 2.2, 0.15, 11.7], "300 to 350": [3.4, 0.009, 0.2, 0.05, 4.9], "350 to 400": [5.9, 0.017, 0.5, 0.06, 22.6], "400 to 450": [6.3, 0.015, 0.5, 0.05, 19.4], "450 to 500": [2.4, 0.004, 0.0, 0.03, 4.4], "500 to 550": [0.3, 0.0, 0.0, 0.02, 0.4]}}, "run_times": ["r²SCAN+rVV10 relaxation, perturbation theory and Allen–Feldman sums in our DFT code, 4 runs (100 atoms): 538 to 1,336 s each on 16 vCPUs (AMD EPYC).", "r²SCAN+rVV10 relaxation, perturbation theory with a field and Allen–Feldman sums in our DFT code, 3 runs (100 atoms): 785 to 823 s each on 16 vCPUs (AMD EPYC)."]}